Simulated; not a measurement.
{"formula": "NaLiSnF6", "space_group": "P-31c", "property": "band gap", "method": {"name": "HSE06, without phonons or spin–orbit coupling, but for the values that name the coupling", "program": "dft"}, "notes": ["HSE06's band edges were sought on its k-mesh, at points where the ground state's bands lie at or near their edges, and where its own levels pointed to a narrower gap. So a place that symmetry doesn't fix is usually taken from those bands, and is only rough.", "The change that spin–orbit coupling makes to the gap is from HSE06 made self-consistent with it.", "Coordinates of k are in the reciprocal axes of the conventional cell."], "values": {"band_gap_eV": 7.92, "gap_type": "indirect", "valence_top_at": "near k = (0.41, 0, 0)", "conduction_bottom_at": "Γ", "least_direct_gap_eV": 8.0, "least_direct_gap_at": "Γ", "band_gap_with_spin_orbit_eV": 7.92, "least_direct_gap_with_spin_orbit_eV": 7.99}, "structure": {"cell": {"a": 5.239, "c": 9.75}, "sites": [["Na", "2b", 0, 0, 0], ["Li", "2c", "1/3", "2/3", 0.25], ["Sn", "2d", "2/3", "1/3", 0.25], ["F", "12i", 0.0078, 0.362, 0.6392]], "relaxed_in": "r²SCAN", "starting_structure": "a calculated one from the Alexandria database"}, "ground_state": {"method": "r²SCAN", "program": "dft", "energy_above_hull_meV_per_atom": 17, "band_gap_eV": 6.44, "band_gap_with_spin_orbit_eV": 6.45, "magnetic_order": "none"}, "notes_on_the_results": {"on_the_method": {"known_error": "In our tests on 19 halides to which it gave over 6 eV, HSE06 was 2 eV narrower than the measured gap on average."}}, "run_times": {"this_property": ["HSE06 single point with band energies (18 atoms, 32 k-points, bands at 2 k-points): 12 s on 16 vCPUs (AMD EPYC).", "HSE06+SOC single point with band energies (18 atoms, 32 k-points, bands at 2 k-points): 5.0 min on 16 vCPUs (Intel Xeon).", "Together these used 83 vCPU-minutes."]}}